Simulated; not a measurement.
{"formula": "Ba8Pd3Cu", "space_group": "R-3m", "property": "orbital make-up of the electronic states", "method": {"name": "r²SCAN+rVV10, with Löwdin's projections of the states", "program": "our DFT code", "known_error": "In our tests on 61 crystals, our DFT code and VASP agreed within 0.05 eV on a centre and 1 point on a share nine times in ten, but another choice of orbitals often changes a share by 10 to 60% of itself, and typically moves a centre by 0.1 eV, or by 0.3 for an early metal's d and 0.7 for a metal's p."}, "notes": ["Our DFT code projects the states on free atoms' orbitals, made orthogonal by Löwdin's method, and our own script averages over energy, so counts and shares are approximate.", "The remaining notes are on the crystal's structure and ground state.", "r²SCAN+rVV10 can give a metal moments that are too large, or that the real one lacks, and can choose the wrong order."], "caution": "Some of these results are doubtful; see the notes after them.", "structure": {"cell": {"a": 9.217, "c": 21.769}, "sites": [["Ba", "6c", 0, 0, 0.2458], ["Ba", "18h", 0.1636, 0.8364, 0.0879], ["Pd", "9d", 0.5, 0, 0.5], ["Cu", "3b", 0, 0, 0.5]], "relaxed_in": "r²SCAN+rVV10", "starting_structure": "a calculated one from the Alexandria database"}, "values": {"filled_shells": null, "shares_at_the_fermi_level_percent": null}, "ground_state": {"method": "r²SCAN+rVV10", "program": "our DFT code", "energy_above_hull_meV_per_atom": 27, "magnetic_order": "ferromagnetic", "kind_of_order_is_decided_in_this_method": false}, "notes_on_the_results": {"notes": ["A run for this analysis departs from the ground state's: a moment differs by 0.81 μB. So one of the two isn't converged, or they are in different states. For that reason its figures, which follow, don't count as the crystal's values. Filled states per atom, of the shells that this analysis covers, with their centre, and in brackets their mean energies around the 10% and the 90% mark: Ba 5p, 6.0 electrons at −14.38 eV (−14.59 to −14.23); Pd 4d, 9.7 electrons at −3.06 eV (−3.27 to −2.91); Cu 3d, 9.9 electrons at −3.10 eV (−3.23 to −2.99). Energies are from the Fermi level, and states are counted down to −12 eV, or −17 for Ba 5p. A shell may have gaps between its marks, and a little weight in a distant band can pull either one far out.", "A run for this analysis departs from the ground state's: a moment differs by 0.81 μB. So one of the two isn't converged, or they are in different states. For that reason its figures, which follow, don't count as the crystal's values. States at the Fermi level, per eV and per atom of each element: Ba 5d 0.690, Pd 4d 0.033 and Cu 3d 0.019. So the states there are 71% Ba 5d, 1% Pd 4d and 27% in other orbitals. The d shell of Ba is wide enough to take in part of its neighbours' states, so its share can be too high. All the states, of both spins, per eV and atom: 0.644 at the Fermi level. Below it they average 0.474 over 0.3 eV and 0.486 over 1.5 eV, and above it 1.048 and 1.485. Within 1.5 eV of the Fermi level, and averaged over about 0.1 eV, that density is highest (2.23) at +1.30 eV. It is lowest (0.094) at the lower end of that range.", "The remaining notes are on the crystal's structure and ground state.", "The magnetic order is undecided, since no order with opposed spins was tried."]}, "run_times": {"this_property": ["Our DFT code, r²SCAN+rVV10 single point with density of states, 8 runs (12 atoms, 9×9×9 k-mesh for the density of states, spin-polarised): from 2.4 min (5×5×5 k-mesh) to 4.9 min (7×7×7 k-mesh) on 16 vCPUs (AMD EPYC), summing to 29 min.", "Of these, the runs added for the analysis of the shells (methods run: r²SCAN+rVV10) used 3.8 vCPU-hours.", "Of these, the runs added for the analysis of the Fermi level (methods run: r²SCAN+rVV10) used 3.9 vCPU-hours.", "A calculation may also rest on runs that weren't added for it."]}}